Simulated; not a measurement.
{"title": "Si₂H₆(g) → SiH₃* + SiH₃*, at the two atoms of one dimer (bare Si and bare Si) on otherwise H-covered Si(001)-2×1, with one Sn atom just under the site", "sort": "dissociative adsorption", "process": "epitaxy on Si from the vapour, or its doping, pretreatment or contamination", "equation": "Si₂H₆(g) → SiH₃* + SiH₃*", "surface": "H-covered Si(001)-2×1, with one Sn atom just under the site: rows of dimers, eight to a cell. Each dangling bond bears H, except at the reacting site. The site is the two atoms of one dimer (Si and Si), which are bare. What it costs to uncover a site isn't counted. In the equation, * marks a group on the surface.", "molecules": ["disilane"], "series": [{"series": "dissociative adsorption, as a guest atom changes (reaction: Si₂H₆(g) → SiH₃* + SiH₃*; crystal: Si; face: (001)-2×1; cover of the other sites: H; at the two atoms of one dimer (bare Si and bare Si))", "what_changes": "a guest atom", "here": "with one Sn atom just under the site"}, {"series": "dissociative adsorption, as the reaction changes (crystal: Si; face: (001)-2×1; cover of the other sites: H; a guest atom: with one Sn atom just under the site; at the two atoms of one dimer (bare Si and bare Si))", "what_changes": "the reaction", "here": "Si₂H₆(g) → SiH₃* + SiH₃*"}], "method": {"slab": "The slab has 7 atomic layers, and was built at the bulk's r²SCAN+rVV10 lattice constants. Its lowest two layers are held, as is the underside's ending of H. The top's reconstruction and cover were chosen, and weren't tested against others. For this record DFT relaxed all but the 64 held atoms of the slab's 158 (SnSi₁₁₁H₄₆), in a periodic cell of 15.37 by 15.37 Å at 90° (2.36 nm²) that is 27.5 Å high.", "dft": "Plane-wave PAW DFT in our DFT code, with a cutoff of 510 eV (around which the plane waves fade out), the single k-point (0.25, 0.25), Gaussian smearing of 0.02 eV and a dipole correction. Each gas is one molecule in a box, at the same cutoff. Structures were converged on r²SCAN+rVV10's own forces, to 0.03 eV/Å unless a doubt says otherwise, by our optimiser, in which a learned potential only chooses the next point. Each energy is then a single point with a search for lower electronic states, magnetic ones included. The values in HSE06-D3(BJ), rev-vdW-DF2 and RPBE are such single points on r²SCAN+rVV10's structures, and not those methods' own minima or saddles. RPBE has no dispersion term, so can put a state that dispersion binds, as it does a large adsorbed molecule, far too high.", "search": "Paths were searched with the potential PET-MAD (PET-MAD-S 1.6, learned from r²SCAN without spin), with D3(BJ) added. From 2 choices of reacting atoms it relaxed 109 poses with the bonds half made, tried to climb from 17 of them to saddles, and drove the bonds from 10 other starts, and found 11 paths, repeats included. 2 of the lowest paths were then tried in DFT. The record gives one that runs downhill from the gas if there is one, and otherwise the lowest, preferring those without side reactions. Each saddle has a negative curvature in DFT, and was followed down on both sides. A lower path, or another reaction altogether, may exist. Any barrier between the gas and the path's start wasn't searched for in DFT.", "zero_point_terms": "They are harmonic, from the vibrations of 14 atoms at and around the reacting bonds, with all the others held. Each is for r²SCAN+rVV10's own states, and needn't suit a method whose value is between others.", "warnings": "The optimiser's points go through the program's interface for dynamics, which can warn of a trajectory's energy whenever the search jumps to an unrelated structure. A real change of electronic state at a given structure shows against its single point, and is then listed as a doubt."}, "known_errors": ["This sort of step missed our check against measurements. Against 3 measured activation energies of hydrides' and HCl's sticking on Si(001) and Ge(001), with zero-point terms added and the lowest of our mechanisms for each, r²SCAN+rVV10 was off by 0.33 eV on average (98% of their mean size), and too low in each. On the same structures the error was 0.26 eV (77%) in HSE06-D3(BJ), 0.21 eV (62%) in rev-vdW-DF2, 0.19 eV (57%) in RPBE. An apparent activation energy of sticking is only a rough measure of the saddle's energy from the gas.", "In 94 random steps of this kind, a second search with two to four times the tries found a path more than 0.1 eV lower, or one with no barrier, in 6, where barriers averaged 1.0 eV. Six slower ones hadn't ended, and neither search can find a mechanism that wasn't among its routes.", "On our structures, mostly of non-metals, VASP's single points repeated 133 of r²SCAN+rVV10's barriers to 0.008 eV on average (1% of their mean size), and 159 reaction energies to 0.012 eV (1%). A finer k-mesh moved such values by under 0.01 eV on average (under 1%), and by 0.17 eV at most.", "Energies are electronic ones, extrapolated to no smearing, with no zero-point, thermal or entropy terms and no spin–orbit coupling. They hold for this slab and coverage, and the slab's size wasn't varied for this case."], "reacting_bonds": {"site_and_mechanism": "SiH₃ goes to a surface Si atom and SiH₃ to the other", "bonds_to_form": ["Si159–Si11", "Si160–Si12"], "bonds_to_break": ["Si159–Si160"]}, "outcome": "One saddle was found on the path.", "values": [{"quantity": "barrier", "definition": "The energy of the saddle less that of the path's start.", "eV": {"r²SCAN+rVV10": 0.58, "HSE06-D3(BJ)": 0.64, "rev-vdW-DF2": 0.59, "RPBE": 0.55}, "agreement": "The slab's 3 methods with dispersion span 0.06 eV, or 10% of r²SCAN+rVV10's value.", "zero_point_term_to_add_eV": {"r²SCAN+rVV10": -0.07}}, {"quantity": "saddle's energy from the gas", "definition": "The energy of the saddle less that of the reactants apart. It's negative where the saddle lies below the gas's level.", "eV": {"r²SCAN+rVV10": 0.1, "HSE06-D3(BJ)": -0.04, "rev-vdW-DF2": 0.14, "RPBE": 0.68}, "agreement": "The slab's 3 methods with dispersion disagree on the sign, and span 0.18 eV. RPBE, without dispersion, has the same sign as r²SCAN+rVV10.", "zero_point_term_to_add_eV": {"r²SCAN+rVV10": -0.04}}, {"quantity": "reverse barrier", "definition": "The energy of the saddle less that of the path's end.", "eV": {"r²SCAN+rVV10": 2.7, "HSE06-D3(BJ)": 2.76, "rev-vdW-DF2": 2.55, "RPBE": 2.49}, "agreement": "The slab's 3 methods with dispersion span 0.21 eV, or 8% of r²SCAN+rVV10's value.", "zero_point_term_to_add_eV": {"r²SCAN+rVV10": -0.08}}, {"quantity": "largest rise", "definition": "Each method's own largest rise from one state to a later one, between the reactants and the products, among the states that it calculated. In r²SCAN+rVV10 it's from the path's start to the saddle.", "eV": {"r²SCAN+rVV10": 0.58, "HSE06-D3(BJ)": 0.64, "rev-vdW-DF2": 0.59, "RPBE": 0.68}, "agreement": "The slab's 3 methods with dispersion span 0.06 eV, or 10% of r²SCAN+rVV10's value.", "zero_point_term_to_add_eV": {"r²SCAN+rVV10": -0.07}}, {"quantity": "adsorption energy", "definition": "The energy of the path's start less that of the reactants apart. It's negative where the gas binds, before it reacts. Only places near the reacting sites were searched.", "eV": {"r²SCAN+rVV10": -0.48, "HSE06-D3(BJ)": -0.68, "rev-vdW-DF2": -0.45, "RPBE": 0.13}, "agreement": "The slab's 3 methods with dispersion agree on the sign, and span 0.23 eV, or 48% of r²SCAN+rVV10's value. RPBE, without dispersion, has the opposite sign to r²SCAN+rVV10.", "zero_point_term_to_add_eV": {"r²SCAN+rVV10": 0.03}}, {"quantity": "reaction energy", "definition": "The energy of the path's end less that of the reactants apart. It's negative where the step releases energy. The product is the minimum in which this path ends, and may not be the lowest.", "eV": {"r²SCAN+rVV10": -2.61, "HSE06-D3(BJ)": -2.8, "rev-vdW-DF2": -2.41, "RPBE": -1.8}, "agreement": "The slab's 3 methods with dispersion agree on the sign, and span 0.39 eV, or 15% of r²SCAN+rVV10's value. RPBE, without dispersion, has the same sign as r²SCAN+rVV10.", "zero_point_term_to_add_eV": {"r²SCAN+rVV10": 0.04}}], "rate_constants": {"about": "log₁₀ of rates in s⁻¹ over one saddle at one site, by harmonic transition-state theory. Each takes its method's energies, and r²SCAN+rVV10's quantum vibrations of the atoms that the zero-point terms cover, with those under 50 cm⁻¹ raised to that. The spread is that of the methods with dispersion. It isn't the whole error, since tunnelling, other paths, anharmonic motion and the other atoms' entropy are left out. None is given where a barrier is too low for the theory, or from a molecule that the method binds by under 3kT. They haven't been checked against measurements, and aren't rates of growth or etching.", "tables": [{"of": "From the gas over the saddle. It's for a free site and an ideal gas at 1 Torr, and holds while adsorbed molecules mostly desorb again. None is given where they would mostly fill the site.", "rates": [{"celsius": 400, "log10_per_second": {"r²SCAN+rVV10": 1.2, "HSE06-D3(BJ)": 2.2, "rev-vdW-DF2": 0.9, "RPBE": -3.2}, "spread_in_decades": 1.3}, {"celsius": 600, "log10_per_second": {"r²SCAN+rVV10": 1.5, "HSE06-D3(BJ)": 2.3, "rev-vdW-DF2": 1.2, "RPBE": -1.9}, "spread_in_decades": 1.1}, {"celsius": 800, "log10_per_second": {"r²SCAN+rVV10": 1.7, "HSE06-D3(BJ)": 2.3, "rev-vdW-DF2": 1.5, "RPBE": -1.1}, "spread_in_decades": 0.8}, {"celsius": 1000, "log10_per_second": {"r²SCAN+rVV10": 1.9, "HSE06-D3(BJ)": 2.4, "rev-vdW-DF2": 1.7, "RPBE": -0.5}, "spread_in_decades": 0.7}]}, {"of": "From the path's start over the saddle. The molecule can desorb instead, so this doesn't rank gases by how readily they react.", "rates": [{"celsius": 400, "log10_per_second": {"r²SCAN+rVV10": 8.9, "HSE06-D3(BJ)": 8.4, "rev-vdW-DF2": 8.8, "RPBE": null}, "spread_in_decades": 0.5}, {"celsius": 600, "log10_per_second": {"r²SCAN+rVV10": 9.8, "HSE06-D3(BJ)": 9.4, "rev-vdW-DF2": 9.7, "RPBE": null}, "spread_in_decades": 0.4}, {"celsius": 800, "log10_per_second": {"r²SCAN+rVV10": 10.3, "HSE06-D3(BJ)": 10.0, "rev-vdW-DF2": 10.3, "RPBE": null}, "spread_in_decades": 0.3}, {"celsius": 1000, "log10_per_second": {"r²SCAN+rVV10": 10.7, "HSE06-D3(BJ)": 10.5, "rev-vdW-DF2": 10.7, "RPBE": null}, "spread_in_decades": 0.2}]}, {"of": "Backwards from the path's end over the saddle.", "rates": [{"celsius": 400, "log10_per_second": {"r²SCAN+rVV10": -7.4, "HSE06-D3(BJ)": -7.9, "rev-vdW-DF2": -6.3, "RPBE": -5.8}, "spread_in_decades": 1.6}, {"celsius": 600, "log10_per_second": {"r²SCAN+rVV10": -2.9, "HSE06-D3(BJ)": -3.2, "rev-vdW-DF2": -2.0, "RPBE": -1.6}, "spread_in_decades": 1.2}, {"celsius": 800, "log10_per_second": {"r²SCAN+rVV10": -0.1, "HSE06-D3(BJ)": -0.3, "rev-vdW-DF2": 0.7, "RPBE": 1.0}, "spread_in_decades": 1.0}, {"celsius": 1000, "log10_per_second": {"r²SCAN+rVV10": 1.9, "HSE06-D3(BJ)": 1.7, "rev-vdW-DF2": 2.5, "RPBE": 2.8}, "spread_in_decades": 0.8}]}]}, "notes": ["HSE06-D3(BJ)'s values are less sure, since the program warned of the surface before the step (dispersion reference change)."], "states": {"about": "All of these are r²SCAN+rVV10's, unless a key names another method. An atom's number is its place in the cell, and a bonded neighbour is any atom within about 1.3 times the sum of the covalent radii, which at a saddle can be a mere contact. Energies count from the surface before the step, with any arriving gas far away. An imaginary wavenumber is from DFT's curvature along a direction that the optimiser's model gave, so its size is a lower limit. Stiff vibrations are the harmonic ones above 1300 cm⁻¹, of the atoms around the reacting bonds alone. Bader's charges are left out where their basins were doubtful, and on a slab with covalent bonds between like atoms, where their signs can mislead. Löwdin's are on another scale, and are too positive by the electrons that their orbitals miss, as their mean shows. A slab's gap and edges are those of the whole thin slab at its k-points, surface states and underside included, so they aren't the material's own. Those points omit Γ, so they can overstate even the slab's gap, and serve only to compare states. Where a molecule has no bound empty level, its LUMO is a state of its box. The dipole is the whole cell's, and is positive where its positive end is on top.", "in_order": [{"state": "the surface before the step", "is": "a minimum", "bonded_neighbours_Å": {"Si11": "Si12 2.31, Si27 2.38, Sn23 2.59", "Si12": "Si11 2.31, Si28 2.32, Si24 2.35"}, "loewdin_charges_e": {"Si11": -0.17, "Si12": 0.23, "mean of all atoms": 0.04}, "gap_eV": {"r²SCAN+rVV10": 1.2, "HSE06-D3(BJ)": 1.59}, "band_edges_from_the_vacuum_eV": {"r²SCAN+rVV10": {"highest_filled": -5.19, "lowest_empty": -3.99}, "HSE06-D3(BJ)": {"highest_filled": -5.38, "lowest_empty": -3.79}}, "dipole_e_Å": 0.14}, {"state": "the arriving gas", "is": "a molecule of Si₂H₆", "lengths_Å": {"Si159–Si160": 2.34}, "stiff_vibrations_per_cm": [2209, 2214, 2215, 2216, 2224, 2225], "bonded_neighbours_Å": {"Si159": "H164 1.48, H165 1.48, H166 1.48, Si160 2.34", "Si160": "H163 1.48, H162 1.48, H161 1.48, Si159 2.34"}, "loewdin_charges_e": {"Si159": 0.4, "Si160": 0.4, "mean of all atoms": 0.05}, "homo_lumo_gap_eV": {"r²SCAN+rVV10": 7.19, "HSE06-D3(BJ)": 7.45}}, {"state": "the path's start", "is": "a minimum", "energy_eV": -0.48, "lengths_Å": {"Si159–Si11": 3.59, "Si160–Si12": 2.98, "Si159–Si160": 2.34}, "stiff_vibrations_per_cm": [1797, 2180, 2193, 2235, 2250, 2262], "bonded_neighbours_Å": {"Si11": "Si12 2.38, Si27 2.39, Sn23 2.60", "Si12": "H161 1.78, Si28 2.34, Si24 2.36, Si11 2.38", "Si159": "H164 1.48, H165 1.48, H166 1.49, Si160 2.34", "Si160": "H162 1.48, H163 1.49, H161 1.56, Si159 2.34"}, "loewdin_charges_e": {"Si11": -0.25, "Si12": 0.25, "Si159": 0.41, "Si160": 0.49, "mean of all atoms": 0.04}, "gap_eV": {"r²SCAN+rVV10": 1.6, "HSE06-D3(BJ)": 2.03}, "dipole_e_Å": 0.5, "other_bonds_since_the_reactants": "Si12–H161 formed"}, {"state": "the saddle", "is": "a saddle", "energy_eV": 0.1, "lengths_Å": {"Si159–Si11": 2.54, "Si160–Si12": 2.87, "Si159–Si160": 2.43}, "angles_deg": {"Si160–Si159–Si11": 81, "Si159–Si160–Si12": 95}, "imaginary_wavenumber_per_cm": 216, "stiff_vibrations_per_cm": [1610, 1871, 2046, 2098, 2162, 2201], "bonded_neighbours_Å": {"Si11": "Si27 2.36, Si12 2.39, Si159 2.54, Sn23 2.57", "Si12": "H161 1.63, Si28 2.34, Si24 2.35, Si11 2.39, Si160 2.87", "Si159": "H165 1.49, H164 1.51, H166 1.54, Si160 2.43, Si11 2.54", "Si160": "H162 1.50, H163 1.50, H161 1.70, Si159 2.43, Si12 2.87"}, "loewdin_charges_e": {"Si11": -0.1, "Si12": 0.22, "Si159": 0.4, "Si160": 0.36, "mean of all atoms": 0.04}, "gap_eV": {"r²SCAN+rVV10": 1.37, "HSE06-D3(BJ)": 1.81}, "dipole_e_Å": 0.06, "other_bonds_since_the_reactants": "Si12–H161 formed"}, {"state": "the path's end", "is": "a minimum", "energy_eV": -2.61, "lengths_Å": {"Si159–Si11": 2.33, "Si160–Si12": 2.35, "Si159–Si160": 4.28}, "stiff_vibrations_per_cm": [2196, 2198, 2204, 2207, 2208, 2214], "bonded_neighbours_Å": {"Si11": "Si159 2.33, Si27 2.35, Si12 2.40, Sn23 2.56", "Si12": "Si160 2.35, Si28 2.35, Si24 2.37, Si11 2.40", "Si159": "H166 1.49, H165 1.49, H164 1.49, Si11 2.33", "Si160": "H163 1.49, H162 1.49, H161 1.49, Si12 2.35"}, "loewdin_charges_e": {"Si11": -0.03, "Si12": 0.01, "Si159": 0.41, "Si160": 0.4, "mean of all atoms": 0.04}, "gap_eV": {"r²SCAN+rVV10": 1.98, "HSE06-D3(BJ)": 2.43}, "dipole_e_Å": 0.21}]}, "structures": {"about": "Positions in Å of the reacting groups and the atoms that hold them, with the vacuum along +z. The slab is periodic in its plane, so two bonded atoms may be printed a cell apart. The minima and saddles are r²SCAN+rVV10's.", "the path's start": "Si11 8.34 7.92 15.49; Si12 10.59 7.72 14.74; Sn23 7.72 5.86 14.02; Si24 11.42 5.73 13.78; Si27 7.84 9.57 13.84; Si28 11.45 9.66 13.74; Si159 9.63 6.46 18.51; Si160 11.12 8.04 17.65; H161 11.56 7.60 16.22; H162 10.63 9.43 17.52; H163 12.46 8.04 18.30; H164 8.42 7.14 19.04; H165 9.28 5.47 17.46; H166 10.33 5.76 19.62", "the saddle": "Si11 8.44 7.89 15.30; Si12 10.78 7.71 14.84; Sn23 7.71 5.81 13.99; Si24 11.43 5.72 13.77; Si27 7.81 9.62 13.82; Si28 11.46 9.66 13.75; Si159 8.21 7.60 17.82; Si160 10.62 7.86 17.70; H161 11.52 7.58 16.28; H162 10.82 9.34 17.63; H163 11.69 7.40 18.66; H164 6.88 8.31 17.81; H165 7.96 6.13 17.87; H166 8.60 8.01 19.25", "the path's end": "Si11 8.51 7.88 15.18; Si12 10.90 7.72 15.03; Sn23 7.71 5.77 13.97; Si24 11.42 5.77 13.79; Si27 7.83 9.64 13.78; Si28 11.44 9.62 13.75; Si159 7.71 8.07 17.37; Si160 11.98 7.82 17.11; H161 13.11 8.77 17.04; H162 11.05 8.28 18.17; H163 12.51 6.48 17.49; H164 6.24 8.28 17.33; H165 8.00 6.83 18.13; H166 8.33 9.22 18.08"}, "run_times": ["relaxations with the learned potential PET-MAD and D3(BJ) (158 atoms): 49 s on 8 vCPUs (AMD EPYC).", "r²SCAN+rVV10 relaxation in our DFT code, with the learned potential PET-MAD choosing the steps, 6 runs (158 to 166 atoms): 72 to 168 s each on 16 vCPUs (AMD EPYC).", "r²SCAN+rVV10 single point in our DFT code, with a search for lower electronic states, 9 runs (158 to 166 atoms): 104 to 239 s each on 16 vCPUs (AMD EPYC, Intel Xeon).", "search for the step's paths with the learned potential PET-MAD and D3(BJ) (166 atoms): 3,701 s on 16 vCPUs (Intel Xeon).", "r²SCAN+rVV10 relaxation of a molecule in our DFT code, with the learned potential PET-MAD choosing the steps (8 atoms): 16 s on 8 vCPUs (AMD EPYC).", "r²SCAN+rVV10 single point of a molecule in our DFT code, with a search for lower electronic states (8 atoms): 25 s on 8 vCPUs (AMD EPYC).", "r²SCAN+rVV10 search for saddles and their ends in our DFT code, with the learned potential PET-MAD choosing the steps (166 atoms): 811 s on 16 vCPUs (AMD EPYC).", "rev-vdW-DF2 single point of a molecule in our DFT code, with a search for lower electronic states (8 atoms): 11 s on 8 vCPUs (AMD EPYC).", "RPBE single point of a molecule in our DFT code, with a search for lower electronic states (8 atoms): 6 s on 8 vCPUs (AMD EPYC).", "HSE06-D3(BJ) single point of a molecule in our DFT code, with a search for lower electronic states (8 atoms): 13 s on 8 vCPUs (AMD EPYC).", "rev-vdW-DF2 single point in our DFT code, with a search for lower electronic states (158 atoms): 116 s on 16 vCPUs (AMD EPYC).", "RPBE single point in our DFT code, with a search for lower electronic states (158 atoms): 73 s on 16 vCPUs (AMD EPYC).", "HSE06-D3(BJ) single point in our DFT code, with a search for lower electronic states (158 atoms): 24 s on one H200.", "rev-vdW-DF2 single points on 3 structures in our DFT code, with a search for lower electronic states (166 atoms): 461 s on 16 vCPUs (AMD EPYC).", "RPBE single points on 3 structures in our DFT code, with a search for lower electronic states (166 atoms): 243 s on 16 vCPUs (AMD EPYC).", "HSE06-D3(BJ) single points on 3 structures in our DFT code, with a search for lower electronic states (166 atoms): 70 s on one H200.", "r²SCAN+rVV10 force constants by finite differences in our DFT code, 4 runs (158 to 166 atoms): 415 to 1,418 s each on 16 vCPUs (AMD EPYC).", "r²SCAN+rVV10 force constants by finite differences in our DFT code (8 atoms): 80 s on 8 vCPUs (AMD EPYC)."]}